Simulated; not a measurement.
{"formula": "Zr2SnC", "space_group": "P6_3/mmc", "property": "surface energy and work function", "of": {"face": "(1 0 -1 1)", "terminations": ["Zr, with C at 1.20 Å beneath it as cut", "Sn, with Zr at 0.48 Å and C at 1.19 Å beneath it as cut"]}, "method": {"name": "r²SCAN on a slab", "program": "dft", "known_error": "In our r²SCAN tests, work functions were 0.2 eV too low on average and up to 0.7 (37 faces of 16 crystals), and five elements' mean surface energies within 21% of measurement; compounds' are untested."}, "notes": ["The surface stress is rough: in our test on one face of a metal, it went from 0.8 to 1.9 N/m with the mesh and the thickness.", "The cut isn't flat, but goes round some atoms.", "The cut breaks 23.8 Zr–Zr (3.17 to 3.38 Å), 9.9 Zr–Sn (3.10 Å), 7.9 Sn–Sn (3.38 Å) and 7.9 Zr–C (2.31 Å) bonds per nm², for the two new faces together.", "The slab's two sides differ, so its energy and stress are their means, and any pair of numbers is in the order of the terminations.", "The slab is bare and stoichiometric. A learned potential (PET-OMat) chose its cut and starting positions, from which r²SCAN relaxed it, with its middle held. A reconstruction may have been missed, and no other thickness was tried.", "The values leave out spin–orbit coupling."], "values": {"mean_surface_energy_J_per_m2": 1.76, "work_function_eV": [3.27, 3.85], "mean_tensile_surface_stress_averaged_over_directions_N_per_m": 2.1, "outer_atoms_move_out_from_slab_middle_A": [{"Zr": -0.22}, {"Sn": 0.02}]}, "structure": {"cell": {"a": 3.375, "c": 14.659}, "sites": [["Zr", "4f", "1/3", "2/3", 0.5851], ["Sn", "2c", "1/3", "2/3", 0.25], ["C", "2a", 0, 0, 0]], "relaxed_in": "r²SCAN", "starting_structure": "a calculated one from the Materials Project", "slab": {"atoms": 32, "thickness_A": 11.5, "surface_cell": {"a": 3.38, "b": 15.04, "gamma": 83.6}}}, "ground_state": {"method": "r²SCAN", "program": "dft", "energy_above_hull_meV_per_atom": 0, "magnetic_order": "none"}, "run_times": {"this_property": ["The learned potential PET-OMat, first guess at the structure, which DFT may not use (8 atoms): 7 s on 4 vCPUs (Intel Xeon).", "The learned potential PET-OMat, screening and relaxations of candidate slabs, 3 runs (at most 112 atoms): from 54 s (1 face) to 4.3 min (13 faces) on 16 vCPUs, summing to 6.2 min.", "r²SCAN relaxation in a fixed cell (8 atoms, 121 k-points, cell with vacuum, 4 steps): 10 s on 4 vCPUs (AMD EPYC 9R45).", "r²SCAN relaxation in a fixed cell, 2 runs (32 atoms, 33 k-points, cell with vacuum, 6 steps): 34 to 81 s each on 16 vCPUs (AMD EPYC).", "r²SCAN single point, 4 runs (8 atoms): from 15 s (1,280 k-points) to 77 s (1,472 k-points) on 4 vCPUs (Intel Xeon), summing to 3.1 min.", "r²SCAN single point, 2 runs (32 atoms, 64 k-points, cell with vacuum): 41 to 78 s each on 16 vCPUs (AMD EPYC).", "Together these used 2.9 vCPU-hours.", "These runs were for 3 cuts of its faces together."]}}